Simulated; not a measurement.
{"formula": "TlLuP2S6", "space_group": "P2_1", "property": "electric field gradients and quadrupole couplings", "method": {"name": "r²SCAN", "program": "dft", "known_error": "In our tests on 74 crystals, 83 quadrupole couplings of various elements lay typically 10% from the measured ones, and within 25% four times in five, though small ones can be far off."}, "notes": ["The gradients are for atoms at rest. Vzz is the tensor's principal value of largest size. A coupling is the size of eQVzz/h, for the isotope's tabulated quadrupole moment Q (Stone, IAEA, INDC(NDS)-0833, 2021). A site's number counts its element's sites in the structure's order.", "Spin–orbit coupling is left out, which can move the gradients at and beside Tl and Lu. In our tests it moved some heavy elements' by next to nothing, and Bi's in Bi₂Se₃ by over half.", "We haven't compared a gradient at Tl with measurement, so the known error doesn't cover it.", "The remaining notes are on the crystal's structure and ground state.", "The gap in r²SCAN is typically 20 to 30% too narrow, by our tests."], "caution": "Some of these results are doubtful; see the notes after them.", "values": {"sites": {"Tl": {"Vzz_1e21_V_per_m2": -4.55, "asymmetry": 0.6}, "Lu": {"Vzz_1e21_V_per_m2": 7.83, "asymmetry": 0.29, "isotope": "175Lu", "quadrupole_coupling_size_MHz": 660, "highest_NQR_line_MHz": 140}, "P1": {"Vzz_1e21_V_per_m2": -2.5, "asymmetry": 0.62}, "P2": {"Vzz_1e21_V_per_m2": 1.68, "asymmetry": 0.9}, "S1": {"Vzz_1e21_V_per_m2": 16.8, "asymmetry": 0.25, "Vzz_axis": "towards a neighbouring P", "isotope": "33S", "quadrupole_coupling_size_MHz": 28.1, "highest_NQR_line_MHz": 14.2}, "S2": {"Vzz_1e21_V_per_m2": 17.7, "asymmetry": 0.32, "Vzz_axis": "towards a neighbouring P", "isotope": "33S", "quadrupole_coupling_size_MHz": 29.8, "highest_NQR_line_MHz": 15.1}, "S3": {"Vzz_1e21_V_per_m2": 17.3, "asymmetry": 0.38, "Vzz_axis": "towards a neighbouring P", "isotope": "33S", "quadrupole_coupling_size_MHz": 29.0, "highest_NQR_line_MHz": 14.9}, "S4": {"Vzz_1e21_V_per_m2": 17.4, "asymmetry": 0.23, "Vzz_axis": "towards a neighbouring P", "isotope": "33S", "quadrupole_coupling_size_MHz": 29.2, "highest_NQR_line_MHz": 14.7}, "S5": {"Vzz_1e21_V_per_m2": 17.2, "asymmetry": 0.22, "Vzz_axis": "towards a neighbouring P", "isotope": "33S", "quadrupole_coupling_size_MHz": 28.8, "highest_NQR_line_MHz": 14.5}, "S6": {"Vzz_1e21_V_per_m2": 16.5, "asymmetry": 0.08, "Vzz_axis": "towards a neighbouring P", "isotope": "33S", "quadrupole_coupling_size_MHz": 27.7, "highest_NQR_line_MHz": 13.9}}}, "structure": {"cell": {"a": 6.433, "b": 7.2, "c": 10.248, "beta": 93.81}, "sites": [["Tl", "2a", 0.1865, 0, 0.5009], ["Lu", "2a", 0.2839, 0.7759, 0.9989], ["P", "2a", 0.1665, 0.289, 0.8333], ["P", "2a", 0.2994, 0.518, 0.7188], ["S", "2a", 0.0937, 0.7235, 0.7404], ["S", "2a", 0.1086, 0.7012, 0.2458], ["S", "2a", 0.1203, 0.4137, 0.0096], ["S", "2a", 0.3357, 0.4317, 0.5385], ["S", "2a", 0.3998, 0.0936, 0.8442], ["S", "2a", 0.4452, 0.0851, 0.1584]], "relaxed_in": "r²SCAN", "starting_structure": "a guess, made by putting other elements into another crystal's structure, and relaxing or resizing it with learned potentials"}, "ground_state": {"method": "r²SCAN", "program": "dft", "energy_above_hull_meV_per_atom": 0, "magnetic_order": "none"}, "notes_on_the_results": {"notes": ["By Löwdin's projections, S2's p orbital along the axis of Vzz holds 1.16 electrons, and the two across it 1.68 each on average; S3's p orbital along the axis of Vzz holds 1.19 electrons, and the two across it 1.69 each on average; S4's p orbital along the axis of Vzz holds 1.17 electrons, and the two across it 1.69 each on average. These counts move charge from anions to cations, so they compare only between sites with like neighbours, and to about 0.03 electron. In our tests such counts followed large changes of a gradient, but not always those of about 10%.", "Where the asymmetry is near 1, Vzz's sign and axis say little."]}, "run_times": {"this_property": ["r²SCAN single point with electric field gradients (20 atoms, 90 k-points): 23 s on 16 vCPUs (Intel Xeon).", "r²SCAN single point (20 atoms, 90 k-points): 35 s on 16 vCPUs (Intel Xeon).", "Together these used 15 vCPU-minutes."]}}